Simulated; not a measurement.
{"formula": "SrAg8Zn4", "space_group": "I4/mmm", "property": "plasma frequency and Fermi velocity", "method": {"name": "r²SCAN", "program": "The DFT code and BoltzTraP2 26.3.1", "known_error": "In our tests on 28 metals, its plasma frequencies missed the measured ones by 13% in the median and were mostly too high, most of all in the magnets Fe and FeSn, at 1.7 and 2.6 times the measured."}, "notes": ["BoltzTraP2 interpolated the bands from 692 irreducible k-points. The sums over the Fermi surface are at 300 K, without spin–orbit coupling. The plasma frequency is Drude's, unscreened. All electrons are taken to have one mean free path λ, which isn't calculated. Correlations that make electrons heavier are left out."], "structure": {"cell": {"a": 9.401, "c": 5.241}, "sites": [["Sr", "2a", 0, 0, 0], ["Ag", "8i", 0.3499, 0, 0], ["Ag", "8j", 0.2773, 0.5, 0], ["Zn", "8f", 0.25, 0.25, 0.25]], "relaxed_in": "r²SCAN", "starting_structure": "a calculated one from the Open Quantum Materials Database"}, "values": {"plasma_frequency_eV": 6.13, "rms_fermi_velocity_1e5_m_per_s": 8.77, "resistivity_times_mean_free_path_1e-16_ohm_m2": 12.2, "lowest_plasma_frequency_eV": 6.09, "highest_plasma_frequency_eV": 6.2, "resistivity_times_mean_free_path_along_best_axis_1e-16_ohm_m2": 11.3, "resistivity_times_mean_free_path_along_worst_axis_1e-16_ohm_m2": 12.6}, "ground_state": {"method": "r²SCAN", "program": "dft", "energy_above_hull_meV_per_atom": 0, "magnetic_order": "none"}, "notes_on_the_results": {"notes": ["The plasma frequency is 6.09 eV in the ab plane and 6.20 along c, with a root mean square of 6.13. On their own k-mesh, these sums have 0.33 states per eV and atom at the Fermi level.", "The resistivity times λ is 12.6 × 10⁻¹⁶ Ω m² in the ab plane and 11.3 along c, with a harmonic mean of 12.2."]}, "run_times": {"this_property": ["r²SCAN single point with band energies (13 atoms, 180 k-points, bands at 42 k-points): 28 s on 4 vCPUs (AMD EPYC).", "r²SCAN single point with band energies, 6 runs (13 atoms, 180 k-points): from 13 s (bands at 110 k-points) to 42 s (bands at 320 k-points) on 16 vCPUs (AMD EPYC), summing to 2.9 min.", "BoltzTraP2, band interpolation and Boltzmann transport, 4 runs (13 atoms, 6 bands): from 10 s (42 irreducible k-points) to 17 s (692 irreducible k-points) on 4 vCPUs (AMD EPYC), summing to 50 s.", "Together these used 52 vCPU-minutes."]}}